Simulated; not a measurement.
{"formula": "C28H22Cd3O20P4", "space_group": "P-1", "property": "spin–orbit splittings at the band edges", "method": {"name": "r²SCAN with spin–orbit coupling", "program": "dft", "known_error": "In our tests on 11 semiconductors with no atom heavier than tellurium, r²SCAN's split-off energies were typically 5% under the measured ones (in Carrier and Wei, arXiv:cond-mat/0403409), while its gaps are usually too narrow, and its spin splittings have had only one test against measurement (Sakano et al., arXiv:1205.3005)."}, "notes": ["The bands, and so the gap, were made self-consistent with spin–orbit coupling, with no atom moved.", "The crystal has an inversion, which with time reversal keeps every level twofold, so no band's spins are split.", "Coordinates of k are in the reciprocal axes of the conventional cell.", "The remaining notes are on the crystal's structure and ground state.", "The gap in r²SCAN+rVV10 is typically 20 to 30% too narrow, by our tests."], "structure": {"cell": {"a": 5.613, "b": 7.848, "c": 18.544, "alpha": 92.81, "beta": 96.71, "gamma": 99.06}, "sites": [["Cd", "1a", 0, 0, 0], ["Cd", "2i", 0.4092, 0.6991, 0.0183], ["H", "2i", 0.0072, 0.3433, 0.0931], ["H", "2i", 0.0944, 0.913, 0.7545], ["H", "2i", 0.1175, 0.7873, 0.6308], ["H", "2i", 0.1807, 0.0987, 0.5082], ["H", "2i", 0.2018, 0.3641, 0.2938], ["H", "2i", 0.2232, 0.2367, 0.1698], ["H", "2i", 0.3206, 0.8002, 0.1964], ["H", "2i", 0.3454, 0.9115, 0.3254], ["H", "2i", 0.3233, 0.5643, 0.4923], ["H", "2i", 0.3925, 0.3264, 0.6689], ["H", "2i", 0.4208, 0.4363, 0.798], ["C", "2i", 0.0084, 0.1188, 0.5904], ["C", "2i", 0.0215, 0.2016, 0.6645], ["C", "2i", 0.0526, 0.3252, 0.8084], ["C", "2i", 0.1656, 0.7708, 0.2262], ["C", "2i", 0.1805, 0.8329, 0.298], ["C", "2i", 0.2367, 0.3015, 0.6984], ["C", "2i", 0.2525, 0.3627, 0.7706], ["C", "2i", 0.2487, 0.852, 0.7442], ["C", "2i", 0.2623, 0.7836, 0.6745], ["C", "2i", 0.3537, 0.3016, 0.2826], ["C", "2i", 0.3674, 0.2325, 0.2133], ["C", "2i", 0.4317, 0.8419, 0.8011], ["C", "2i", 0.461, 0.705, 0.6612], ["C", "2i", 0.4793, 0.6211, 0.589], ["P", "2i", 0.0673, 0.3928, 0.9023], ["P", "2i", 0.4133, 0.928, 0.8917], ["O", "2i", 0.0547, 0.754, 0.0577], ["O", "2i", 0.1003, 0.4635, 0.0925], ["O", "2i", 0.1654, -0.007, 0.4347], ["O", "2i", 0.1718, 0.8407, 0.9171], ["O", "2i", 0.1966, 0.1692, 0.5566], ["O", "2i", 0.3012, 0.6327, 0.5381], ["O", "2i", 0.3262, 0.4723, 0.9341], ["O", "2i", 0.35, 0.4558, 0.4201], ["O", "2i", 0.3768, 0.1238, 0.0568], ["O", "2i", 0.4195, 0.1212, 0.8895]], "relaxed_in": "r²SCAN+rVV10", "starting_structure": "a measured one from the Crystallography Open Database"}, "values": {"r²SCAN_gap_without_the_coupling_eV": 3.73, "r²SCAN_gap_with_the_coupling_eV": 3.73, "valence_top_at": "zone-boundary point k = (0.5, −0.5, 0)", "conduction_bottom_at": "zone-boundary point k = (0.5, 0, −0.5)", "valence_spin_splitting_meV": 0, "valence_spin_splitting_coefficient_α_eV_Å": 0, "conduction_spin_splitting_meV": 0, "conduction_spin_splitting_coefficient_α_eV_Å": 0}, "ground_state": {"method": "r²SCAN+rVV10", "program": "dft", "energy_above_hull_meV_per_atom": 165, "magnetic_order": "none"}, "notes_on_the_results": {"notes": ["Without the coupling, neither edge is a threefold level that lies clear of the other bands, so no split-off energy is given."]}, "run_times": {"this_property": ["r²SCAN single point, 2 runs (77 atoms): 12 s (12 k-points) and 28 s (56 k-points) on 16 vCPUs (AMD EPYC).", "r²SCAN single point with band energies, 2 runs (77 atoms, 12 k-points): 23 s (bands at 31 k-points) and 28 s (bands at 68 k-points) on 16 vCPUs (AMD EPYC).", "r²SCAN+SOC single point with band energies (77 atoms, 12 k-points, with a search for the band edges over many further k-points): 41 s on 16 vCPUs (AMD EPYC).", "Together these used 35 vCPU-minutes."]}}